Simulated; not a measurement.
{"formula": "Sr7Al10", "space_group": "R-3m", "property": "electric field gradients and quadrupole couplings", "method": {"name": "r²SCAN", "program": "dft", "known_error": "In our tests on 74 crystals, 83 quadrupole couplings of various elements lay typically 10% from the measured ones, and within 25% four times in five, though small ones can be far off."}, "notes": ["The gradients are for atoms at rest. Vzz is the tensor's principal value of largest size. A coupling is the size of eQVzz/h, for the isotope's tabulated quadrupole moment Q (Stone, IAEA, INDC(NDS)-0833, 2021). A site's number counts its element's sites in the structure's order."], "caution": "Some of these results are doubtful; see the notes after them.", "values": {"sites": {"Sr1": {"Vzz_1e21_V_per_m2": 0.46, "asymmetry": 0.0, "isotope": "87Sr", "quadrupole_coupling_size_MHz": 3.4, "highest_NQR_line_MHz": 0.566}, "Sr2": {"Vzz_1e21_V_per_m2": -5.14, "asymmetry": 0.0, "isotope": "87Sr", "quadrupole_coupling_size_MHz": 37.9, "highest_NQR_line_MHz": 6.32}, "Sr3": {"Vzz_1e21_V_per_m2": 0.08, "asymmetry": 0.0, "isotope": "87Sr", "quadrupole_coupling_size_MHz": 0.595, "highest_NQR_line_MHz": 0.099}, "Sr4": {"Vzz_1e21_V_per_m2": 1.73, "asymmetry": 0.0, "isotope": "87Sr", "quadrupole_coupling_size_MHz": 12.7, "highest_NQR_line_MHz": 2.12}, "Al1": {"Vzz_1e21_V_per_m2": -0.58, "asymmetry": 0.0, "Vzz_axis": "along c", "isotope": "27Al", "quadrupole_coupling_size_MHz": 2.06, "highest_NQR_line_MHz": 0.617}, "Al2": {"Vzz_1e21_V_per_m2": -0.98, "asymmetry": 0.0, "Vzz_axis": "along c", "isotope": "27Al", "quadrupole_coupling_size_MHz": 3.46, "highest_NQR_line_MHz": 1.04}, "Al3": {"Vzz_1e21_V_per_m2": 0.98, "asymmetry": 0.47, "Vzz_axis": "at 64° to its shortest bond (to Al)", "isotope": "27Al", "quadrupole_coupling_size_MHz": 3.49, "highest_NQR_line_MHz": 1.01}}}, "structure": {"cell": {"a": 5.84, "c": 47.694}, "sites": [["Sr", "3a", 0, 0, 0], ["Sr", "6c", 0, 0, 0.1417], ["Sr", "6c", 0, 0, 0.3711], ["Sr", "6c", 0, 0, 0.4472], ["Al", "6c", 0, 0, 0.2128], ["Al", "6c", 0, 0, 0.3013], ["Al", "18h", 0.1615, 0.8385, 0.9242]], "relaxed_in": "r²SCAN", "starting_structure": "a guess, made by putting other elements into another crystal's structure, and relaxing or resizing it with learned potentials"}, "ground_state": {"method": "r²SCAN", "program": "dft", "energy_above_hull_meV_per_atom": 0, "magnetic_order": "none"}, "notes_on_the_results": {"notes": ["By Löwdin's projections, Al1's p orbital along the axis of Vzz holds 0.82 electrons, and the two across it 0.79 each on average; Al2's p orbital along the axis of Vzz holds 0.80 electrons, and the two across it 0.75 each on average; Al3's p orbital along the axis of Vzz holds 0.65 electrons, and the two across it 0.78 each on average. These counts move charge from anions to cations, so they compare only between sites with like neighbours, and to about 0.03 electron. In our tests an imbalance of under 0.2 electron followed the gradient poorly.", "At Sr1, Sr2, Sr3 and Sr4, a coarser mesh of k-points may change the gradient by up to a quarter, or by 0.04 × 10²¹ V/m² where it is small."]}, "run_times": {"this_property": ["r²SCAN single point with electric field gradients, 2 runs (17 atoms): 8 s (242 k-points) and 10 s (432 k-points) on 16 vCPUs (AMD EPYC).", "r²SCAN single point (17 atoms, 242 k-points): 12 s on 16 vCPUs (AMD EPYC).", "Together these used 8.0 vCPU-minutes."]}}